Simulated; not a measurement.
{"formula": "BaCoNiGe2", "space_group": "I-4m2", "property": "orbital make-up of the electronic states", "method": {"name": "r²SCAN, with Löwdin's projections of the states", "program": "our DFT code", "known_error": "In our tests on 61 crystals, our DFT code and VASP agreed within 0.05 eV on a centre and 1 point on a share nine times in ten, but another choice of orbitals often changes a share by 10 to 60% of itself, and typically moves a centre by 0.1 eV, or by 0.3 for an early metal's d and 0.7 for a metal's p."}, "notes": ["Our DFT code projects the states on free atoms' orbitals, made orthogonal by Löwdin's method, and our own script averages over energy, so counts and shares are approximate.", "A shell's centre is the mean energy of the middle 80% of its filled states, over all its element's atoms, and its marks are the means around their 10% and 90% points. Its count includes its share of the bonds, so a formally empty shell has one too.", "Energies are from the Fermi level, and states are counted down to −12 eV, or −17 for Ba 5p, Ge 4s and Ge 4p. A shell may have gaps between its marks, so its centre is a mean and needn't be a level. Weight in a distant band can pull a mark far out, and the centre too.", "Densities of states are of both spins, and are converged to about 5%, except beside narrow peaks and in dips. Those at the Fermi level are averaged over about 0.1 eV, so beside a steep edge they take in its tail.", "The rest of the states lies in shells that aren't named, such as most elements' outer s, or in no orbital, as between the atoms. Most metals' empty p shells aren't projected on, so their neighbours' counts and shares take in part of that weight.", "The empty d shell of Ba is projected on for the shares, and not for the counts.", "The d shell of Ba is wide enough to take in part of the neighbours' states, so its weight at the Fermi level can be too high.", "These states are calculated without spin–orbit coupling, which would split Ba 5p.", "The remaining notes are on the crystal's structure and ground state.", "r²SCAN puts the magnetic metals Cr, Fe and Co too low in energy beside many of their compounds, so one that has been made can seem unstable, most of all where that element is among its competing phases.", "r²SCAN can give a metal moments that are too large, or that the real one lacks, and can choose the wrong order."], "values": {"filled_shells": {"Ba 5p": {"electrons_per_atom": 6.0, "centre_eV": -13.67, "lower_mark_eV": -14.0, "upper_mark_eV": -12.9}, "Co 3d": {"electrons_per_atom": 7.9, "centre_eV": -2.27, "lower_mark_eV": -3.8, "upper_mark_eV": -0.8}, "Ni 3d": {"electrons_per_atom": 8.9, "centre_eV": -2.13, "lower_mark_eV": -3.4, "upper_mark_eV": -1.0}, "Ge 4s": {"electrons_per_atom": 1.6, "centre_eV": -8.82, "lower_mark_eV": -10.1, "upper_mark_eV": -4.8}, "Ge 4p": {"electrons_per_atom": 3.3, "centre_eV": -2.92, "lower_mark_eV": -5.2, "upper_mark_eV": -0.8}}, "states_at_the_fermi_level_per_eV_per_atom": 0.4, "mean_states_per_eV_per_atom_in_ranges_from_the_fermi_level": {"−1.5 to 0 eV": 0.82, "−0.3 to 0 eV": 0.38, "0 to 0.3 eV": 0.46, "0 to 1.5 eV": 0.61}, "shares_at_the_fermi_level_percent": {"Ge 4p": 32, "Co 3d": 26, "Ni 3d": 20, "Ba 5d": 13, "Ge 4s": 3, "the rest": 7}, "states_at_the_fermi_level_per_eV_per_atom_of_its_element": {"Ba 5d": 0.25, "Co 3d": 0.51, "Ni 3d": 0.39, "Ge 4s": 0.027, "Ge 4p": 0.32}}, "structure": {"cell": {"a": 4.138, "c": 11.841}, "sites": [["Ba", "2a", 0, 0, 0], ["Co", "2c", 0, 0.5, 0.25], ["Ni", "2d", 0, 0.5, 0.75], ["Ge", "4e", 0, 0, 0.3419]], "relaxed_in": "r²SCAN", "starting_structure": "a calculated one from the Alexandria database"}, "ground_state": {"method": "r²SCAN", "program": "our DFT code", "energy_above_hull_meV_per_atom": 30, "magnetic_order": "antiferromagnetic"}, "notes_on_the_results": {"notes": ["Within 1.5 eV of the Fermi level the density of states, per eV and atom and averaged over about 0.1 eV, is highest (1.63) at −1.40 eV. It stays above half of that from −1.98 to −0.83 eV, which reaches beyond those 1.5 eV. Within 1.5 eV of the Fermi level it is lowest (0.36) at −0.10 eV."]}, "run_times": {"this_property": ["Our DFT code, r²SCAN single point with density of states, 2 runs (10 atoms, 294 k-points, 1,859-point k-mesh for the density of states, spin-polarised): 2.6 to 2.8 min each on 16 vCPUs (AMD EPYC).", "Of these, the runs added for the analysis of the shells (methods run: r²SCAN) used 44 vCPU-minutes.", "Of these, the runs added for the analysis of the Fermi level (methods run: r²SCAN) used 42 vCPU-minutes.", "A calculation may also rest on runs that weren't added for it."]}}